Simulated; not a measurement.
{"material": "amorphous Al₇₈B₁₀Li₇Si₅ oxide", "family": "silicate glasses and oxynitrides", "design": {"base": "Al", "second": "Si", "second_percent": 5, "third": "Li", "third_percent": 7, "fourth": "B", "fourth_percent": 10, "nitrogen": 0}, "nominal_atomic_percent": {"Al": 31.77, "B": 4.07, "Li": 2.85, "O": 59.27, "Si": 2.04}, "method": "One cell of this glass, which learned potentials quenched from the melt and DFT then relaxed. One cell's values scatter about the glass's. Springs kept the hot anions from pairing. So fast a quench leaves more disorder than a real glass has, and the composition may really crystallise or unmix. VASP then calculated the cells in r²SCAN+rVV10 at one k-point, without spin. A cell counts as relaxed if no force is over 0.15 eV/Å. A learned potential proposes how the ions follow a strain or a field, and directions in which it slides are pinned. That can leave one cell's modulus a fifth too high. The moduli are Voigt's averages, an upper bound. Neighbours are counted within 1.32 times the cation's usual distance to its three nearest anions, and their means are over the cations. The mean bond length averages each kind of bond's median. The formation energy is from the elements' crystals and molecules, whose runs had their own cutoff and k-meshes, with no correction. The electrons' responses are plain r²SCAN's. The spectrum is of independent electrons on a finer mesh, with the empty bands raised by HSE06's shift. Tauc's line is fitted where α is 30,000 to 200,000 per cm, and no gap is given where it ends well below the cells' lowest transitions. The index is at 633 nm, from ε∞ in a finite field, with that spectrum's dispersion.", "check_against_measurements": {"summary": "Against measurements on dense films and bulk glasses of oxides and oxynitrides, this method's mean error, and its root-mean-square error in a change, were: density 1% low and 5% (45 cases); Young's modulus 18% low and 21% (29 cases); index 1% high and 3% (34 cases); dielectric constant κ 3% low and 37% (76 cases); Tauc gap 13% low and 23% (31 cases, and 1 with no value). Over amorphous materials of all sorts, they were 1% high and 2% for 50 bond lengths, and 1% high and 13% for 53 coordination numbers. No formation energy or thermal conductivity was compared.", "properties": {"density": {"bar": "met", "least_change_taken_as_resolved": "12%"}, "Young's modulus": {"bar": "missed, with an error in a change of 21% (23% among films), against a bar of 11% and 64% for predicting no change", "least_change_taken_as_resolved": "26%"}, "refractive index": {"bar": "missed, with an error in a change of 4.1% among films, against a bar of 3.5% and 19% for predicting no change", "least_change_taken_as_resolved": "7%"}, "dielectric constant κ": {"bar": "missed, with an error in a change of 37% (45% among films), against a bar of 15% and 90% for predicting no change", "least_change_taken_as_resolved": "45%"}, "Tauc gap": {"bar": "missed, with an error in a change of 23%, against a bar of 9% and 39% for predicting no change", "least_change_taken_as_resolved": "26%"}, "mean bond length": {"bar": "missed, with an error in a change of 2.7% among films, against a bar of 2% and 22% for predicting no change", "least_change_taken_as_resolved": "4%"}, "mean coordination number": {"bar": "missed, with an error in a change of 13% (15% among films), against a bar of 10% and 69% for predicting no change", "least_change_taken_as_resolved": "17%"}}}, "atoms_in_the_cell": {"Al": 31, "B": 4, "Li": 3, "O": 58, "Si": 2}, "density_g_per_cm3": 2.926, "youngs_modulus_gpa": 133.725, "mean_coordination": 4.475, "mean_bond_length_angstrom": 1.794, "formation_energy_ev_per_atom": -3.096, "static_dielectric_constant": 8.252, "refractive_index": 1.635, "tauc_gap_ev": 5.902, "bulk_modulus_gpa": 103.241, "shear_modulus_gpa": 52.069, "electronic_dielectric_constant": 2.638, "hse06_gap_between_levels_at_gamma_ev": 5.699, "failures": [], "structure_from_the_learned_potential": {"cubic_cell_side_angstrom": 10.244, "positions_angstrom": {"Al": [[7.672, 2.597, 5.456], [8.451, 0.081, 3.096], [2.148, 7.86, 6.614], [0.515, 5.818, 1.542], [5.669, 8.629, 3.553], [6.089, 5.034, 9.481], [6.867, 0.711, 7.666], [3.448, 4.979, 6.259], [7.671, 7.98, 5.269], [7.079, 2.161, 0.356], [8.267, 5.352, 6.007], [9.852, 2.728, 3.948], [8.634, 6.809, 0.116], [3.924, 7.065, 1.209], [10.011, 2.927, 1.033], [1.105, 5.994, 4.577], [5.471, 2.963, 3.19], [2.739, 4.42, 0.823], [9.232, 2.421, 8.371], [4.684, 2.039, 5.664], [7.176, 7.7, 8.221], [1.317, 7.927, 9.483], [5.247, 9.092, 6.716], [0.448, 9.073, 4.642], [2.251, 2.861, 4.617], [4.212, 6.707, 8.593], [5.869, 5.865, 3.968], [8.337, 4.94, 3.05], [1.065, 0.841, 9.442], [8.404, 10.135, 9.979], [0.962, 10.161, 1.742]], "B": [[3.625, 9.682, 2.491], [4.515, 2.206, 1.047], [5.606, 4.613, 6.636], [1.909, 3.574, 8.59]], "Li": [[2.51, 1.885, 2.068], [9.756, 9.311, 7.129], [3.732, 9.803, 9.985]], "O": [[8.653, 5.85, 1.536], [1.856, 4.238, 7.345], [8.709, 1.398, 4.293], [0.796, 1.479, 0.903], [2.319, 0.428, 8.29], [2.871, 4.002, 9.387], [1.073, 10.106, 5.921], [10.145, 9.609, 3.018], [0.588, 2.931, 5.573], [9.24, 8.646, 5.387], [5.827, 8.224, 5.285], [5.353, 8.036, 8.192], [10.243, 5.618, 5.93], [8.041, 1.857, 7.06], [3.819, 1.286, 0.436], [0.914, 8.095, 7.81], [3.946, 2.732, 4.073], [6.921, 4.196, 6.407], [7.434, 6.16, 9.277], [0.942, 4.216, 0.925], [9.368, 4.021, 7.543], [6.17, 3.404, 9.841], [0.198, 6.86, 0.113], [7.227, 9.295, 7.249], [8.308, 0.563, 1.372], [7.628, 6.267, 4.365], [2.506, 6.015, 1.614], [5.043, 5.463, 5.463], [6.953, 0.773, 9.42], [8.662, 3.959, 4.744], [0.924, 2.611, 8.776], [5.131, 7.048, 2.855], [3.838, 8.812, 1.448], [0.111, 5.737, 3.236], [1.59, 7.66, 4.901], [7.372, 9.015, 3.503], [4.84, 6.046, 0.037], [5.328, 0.702, 6.788], [2.408, 0.017, 2.668], [8.736, 2.778, 10.052], [4.584, 9.944, 3.406], [5.337, 5.367, 7.882], [3.391, 9.192, 6.498], [9.051, 3.341, 2.428], [8.212, 8.423, 9.688], [4.555, 3.552, 6.647], [1.084, 9.442, 0.14], [1.218, 2.485, 3.272], [3.924, 3.376, 1.591], [2.924, 1.625, 5.922], [6.431, 4.456, 3.054], [5.807, 1.988, 1.699], [6.188, 2.16, 4.672], [2.354, 4.758, 4.878], [3.005, 7.53, 9.639], [3.147, 6.511, 7.096], [9.619, 0.599, 8.822], [7.811, 6.879, 6.774]], "Si": [[0.394, 4.177, 6.586], [2.414, 0.302, 6.697]]}}, "structure_relaxed_by_dft": {"cubic_cell_side_angstrom": 10.227, "positions_angstrom": {"Al": [[7.657, 2.595, 5.444], [8.428, 0.077, 3.089], [2.142, 7.85, 6.595], [0.501, 5.811, 1.538], [5.655, 8.617, 3.544], [6.067, 5.019, 9.478], [6.856, 0.714, 7.653], [3.44, 4.969, 6.26], [7.664, 7.95, 5.251], [7.088, 2.145, 0.379], [8.271, 5.333, 6.02], [9.827, 2.719, 3.941], [8.617, 6.788, 0.109], [3.913, 7.072, 1.21], [10.0, 2.925, 1.034], [1.11, 5.985, 4.558], [5.444, 2.965, 3.166], [2.742, 4.432, 0.836], [9.219, 2.42, 8.351], [4.673, 2.026, 5.638], [7.166, 7.686, 8.211], [1.307, 7.912, 9.464], [5.244, 9.074, 6.705], [0.447, 9.065, 4.627], [2.239, 2.846, 4.61], [4.196, 6.697, 8.584], [5.859, 5.855, 3.964], [8.327, 4.933, 3.051], [1.065, 0.835, 9.422], [8.393, 10.113, 9.962], [0.954, 10.148, 1.737]], "B": [[3.63, 9.681, 2.493], [4.523, 2.215, 1.027], [5.597, 4.597, 6.631], [1.922, 3.563, 8.579]], "Li": [[2.527, 1.884, 2.069], [9.711, 9.303, 7.115], [3.735, 9.793, 9.948]], "O": [[8.635, 5.847, 1.539], [1.866, 4.238, 7.335], [8.685, 1.389, 4.287], [0.792, 1.476, 0.892], [2.332, 0.421, 8.287], [2.875, 3.996, 9.386], [1.073, 10.09, 5.909], [10.116, 9.587, 3.005], [0.585, 2.913, 5.571], [9.221, 8.638, 5.367], [5.824, 8.207, 5.275], [5.342, 8.016, 8.176], [0.008, 5.614, 5.918], [8.031, 1.857, 7.047], [3.801, 1.296, 0.438], [0.913, 8.089, 7.79], [3.923, 2.713, 4.051], [6.916, 4.185, 6.407], [7.41, 6.142, 9.261], [0.944, 4.214, 0.921], [9.351, 4.027, 7.529], [6.16, 3.393, 9.86], [0.193, 6.836, 0.097], [7.214, 9.279, 7.246], [8.285, 0.577, 1.367], [7.618, 6.251, 4.359], [2.49, 6.026, 1.63], [5.033, 5.455, 5.459], [6.946, 0.776, 9.404], [8.652, 3.953, 4.738], [0.931, 2.598, 8.746], [5.109, 7.035, 2.858], [3.875, 8.819, 1.44], [0.102, 5.701, 3.234], [1.59, 7.651, 4.88], [7.357, 8.987, 3.478], [4.824, 6.037, 0.046], [5.323, 0.699, 6.762], [2.398, 0.007, 2.663], [8.73, 2.778, 10.031], [4.577, 9.943, 3.427], [5.309, 5.345, 7.88], [3.393, 9.174, 6.482], [9.025, 3.331, 2.42], [8.196, 8.403, 9.676], [4.541, 3.535, 6.626], [1.068, 9.42, 0.14], [1.203, 2.473, 3.263], [3.947, 3.393, 1.595], [2.916, 1.626, 5.916], [6.421, 4.45, 3.048], [5.807, 1.97, 1.697], [6.173, 2.175, 4.654], [2.343, 4.741, 4.878], [2.996, 7.524, 9.629], [3.136, 6.505, 7.086], [9.601, 0.596, 8.799], [7.806, 6.866, 6.766]], "Si": [[0.403, 4.169, 6.574], [2.415, 0.299, 6.69]]}}, "run_times": ["melt and quench on the learned potential PET-MAD-S 1.6 (with VASP's single points, to correct its pressure), 6 runs (98 to 103 atoms): 3,442 to 3,613 s each on 4 vCPUs (Intel Xeon).", "r²SCAN+rVV10 relaxation in VASP, 6 runs (98 to 103 atoms): 218 to 301 s each on 16 vCPUs (AMD EPYC, Intel Xeon).", "r²SCAN response to a field in VASP, 4 runs (98 to 103 atoms): 403 to 810 s each on 16 vCPUs (AMD EPYC, Intel Xeon).", "r²SCAN+rVV10 force constants in VASP, 4 runs (98 to 103 atoms): 568 to 941 s each on 16 vCPUs (AMD EPYC).", "r²SCAN+rVV10 elastic constants in VASP, 6 runs (98 to 103 atoms): 676 to 1,007 s each on 16 vCPUs (AMD EPYC, Intel Xeon).", "HSE06 levels in VASP, 4 runs (98 to 103 atoms): 79 to 141 s each on 16 vCPUs (AMD EPYC, Intel Xeon).", "r²SCAN optical spectrum in VASP, 4 runs (98 to 103 atoms): 390 to 502 s each on 16 vCPUs (AMD EPYC)."]}